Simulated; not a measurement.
{"formula": "Pt3Cu2Au", "space_group": "P-3m1", "property": "plasma frequency and Fermi velocity", "method": {"name": "r²SCAN", "program": "The DFT code and BoltzTraP2 26.3.1", "known_error": "In our tests on 28 metals, its plasma frequencies missed the measured ones by 13% in the median and were mostly too high, most of all in the magnets Fe and FeSn, at 1.7 and 2.6 times the measured."}, "notes": ["BoltzTraP2 interpolated the bands from 231 irreducible k-points. The sums over the Fermi surface are at 300 K, without spin–orbit coupling. The plasma frequency is Drude's, unscreened. All electrons are taken to have one mean free path λ, which isn't calculated. Correlations that make electrons heavier are left out."], "values": {"plasma_frequency_eV": 6.85, "rms_fermi_velocity_1e5_m_per_s": 7.86, "resistivity_times_mean_free_path_1e-16_ohm_m2": 8.4, "lowest_plasma_frequency_eV": 5.08, "highest_plasma_frequency_eV": 7.58, "resistivity_times_mean_free_path_along_best_axis_1e-16_ohm_m2": 6.89, "resistivity_times_mean_free_path_along_worst_axis_1e-16_ohm_m2": 15.0}, "structure": {"cell": {"a": 2.757, "c": 13.261}, "sites": [["Pt", "1a", 0, 0, 0], ["Pt", "2d", "1/3", "2/3", 0.3149], ["Cu", "2d", "1/3", "2/3", 0.8418], ["Au", "1b", 0, 0, 0.5]], "relaxed_in": "r²SCAN", "starting_structure": "a calculated one from the Open Quantum Materials Database"}, "ground_state": {"method": "r²SCAN", "program": "dft", "energy_above_hull_meV_per_atom": 24, "magnetic_order": "none"}, "notes_on_the_results": {"notes": ["The plasma frequency is 7.58 eV in the ab plane and 5.08 along c, with a root mean square of 6.85. On their own k-mesh, these sums have 0.42 states per eV and atom at the Fermi level.", "The resistivity times λ is 6.89 × 10⁻¹⁶ Ω m² in the ab plane and 15.0 along c, with a harmonic mean of 8.40."]}, "run_times": {"this_property": ["r²SCAN single point with band energies, 3 runs (6 atoms, 576 k-points): from 16 s (bands at 101 k-points) to 36 s (bands at 320 k-points) on 4 vCPUs (AMD EPYC), summing to 74 s.", "BoltzTraP2, band interpolation and Boltzmann transport, 2 runs (6 atoms, 11 bands): 19 s (101 irreducible k-points) and 25 s (231 irreducible k-points) on 4 vCPUs (AMD EPYC).", "Together these used 7.9 vCPU-minutes."]}}